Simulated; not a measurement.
{"formula": "Rb2PtCl2F4", "space_group": "I4/mmm", "property": "relaxed structure and formation energy", "method": {"name": "r²SCAN", "program": "our DFT code", "known_error": "On oxides and halides in our tests, it missed measured formation enthalpies by 0.07 eV per atom and volumes by 1% on average. Its competing phases and elements may have used any of our builds. Put on one zero, their energies agreed within 0.13 meV per atom in nine of ten, but about one magnetic run in fifty ended in another state."}, "notes": ["A learned potential took the relaxation's first steps, and DFT finished it. No distortion of lower symmetry was looked for, except any that an order of spins or orbitals brings, so the crystal may be unstable against one.", "The values with spin–orbit coupling rest on a further run, with no atom moved. All the others leave it out. In our tests on six compounds, our DFT code and VASP differed by 0.01 eV per atom on average in the coupling's effect on the formation energy.", "The hull is built from a list of measured and predicted phases of these elements, in the same method. Most of those were relaxed by a learned potential and then loosely by DFT, which in a few left the potential's cell as it was.", "In our tests the cohesive energies of 22 transition metals missed by 0.4 eV per atom on average, and a compound carries its elements' errors in proportion.", "The formation energy is relative to bcc Rb, fcc Pt, Cl₂ molecules and F₂ molecules.", "Our list of phases has no other structure of this formula, so none was compared.", "In our tests on compounds of Rh, Ir, Pd, Pt or Au with oxygen or a halogen, the gap in r²SCAN was typically 30 to 50% narrower than HSE06's, which may itself be too wide.", "With spin–orbit coupling a gap in r²SCAN is usually too narrow, so it needn't be nearer the real one than the gap without."], "values": {"formation_energy_eV_per_atom": -2.065, "energy_above_hull_meV_per_atom": 27, "cohesive_energy_eV_per_atom": 3.54, "band_gap_eV": 2.26, "gap_is_direct": true, "least_direct_gap_eV": 2.26, "density_g_per_cm3": 4.6, "volume_Å3_per_atom": 20.56, "magnetic_order": "none", "formation_energy_with_spin_orbit_eV_per_atom": -2.077, "band_gap_with_spin_orbit_eV": 2.06, "least_direct_gap_with_spin_orbit_eV": 2.06, "dimensions_of_bonding": 3, "is_polar": false, "nearest_neighbours_Å": {"Pt–F": 1.96, "Pt–Cl": 2.31, "Rb–F": 3.17}, "neighbours": {"Rb": "8 F at 3.17 Å and 4 Cl at 3.37 Å [distorted RbF₈Cl₄ cuboctahedron]", "Pt": "4 F at 1.96 Å and 2 Cl at 2.31 Å [PtF₄Cl₂ octahedron]", "Cl": "1 Pt at 2.31 Å and 4 Rb at 3.37 Å", "F": "1 Pt at 1.96 Å and 4 Rb at 3.17 Å"}, "shortest_distances_of_other_pairs_Å": {"Rb–Pt": 3.93}, "lowest_mixture_of_other_formulas": [{"formula": "Rb2PtF6", "space_group": "P-3m1", "share_of_atoms": 0.667, "formation_energy_eV_per_atom": -2.391, "structure_is_from": "the Materials Project"}, {"formula": "Rb2PtCl6", "space_group": "Fm-3m", "share_of_atoms": 0.333, "formation_energy_eV_per_atom": -1.492, "structure_is_from": "the Materials Project"}], "energy_above_that_mixture_meV_per_atom": 27}, "structure": {"cell": {"a": 6.714, "c": 8.211}, "sites": [["Rb", "4d", 0, 0.5, 0.25], ["Pt", "2a", 0, 0, 0], ["Cl", "4e", 0, 0, 0.2814], ["F", "8h", 0.206, 0.206, 0]], "relaxed_in": "r²SCAN", "before_relaxation": {"source": "a calculated one, made by putting other elements into a structure from the Materials Project or the Crystallography Open Database and relaxing it with the learned potential PET-OMat", "space_group": "I4/mmm", "cell": {"a": 6.841, "c": 8.614}, "sites": [["Rb", "4d", 0, 0.5, 0.25], ["Pt", "2a", 0, 0, 0], ["Cl", "4e", 0, 0, 0.2698], ["F", "8h", 0.2048, 0.2048, 0]]}}, "notes_on_the_results": {"notes": ["No moments survive from a start with parallel spins.", "The band gap is direct, at the zone-boundary point k = (0, 0, 1). Here k is in the reciprocal axes of the conventional cell."]}, "run_times": {"relaxation_and_ground_state": ["Our DFT code, r²SCAN single point, 3 runs (9 atoms): from 6 s (45 k-points) to 11 s (192 k-points) on 4 vCPUs (Intel Xeon), summing to 28 s.", "Our DFT code, r²SCAN relaxation (9 atoms, 75 k-points, 5 steps): 11 s on 4 vCPUs (Intel Xeon).", "Our DFT code, r²SCAN single point with band energies, 3 runs (9 atoms, 75 k-points): from 6 s (bands at 10 k-points) to 12 s (bands at 59 k-points) on 4 vCPUs (Intel Xeon), summing to 25 s.", "Our DFT code, r²SCAN+SOC single point with band energies (9 atoms, 45 k-points, bands at 8 k-points): 13 s on 4 vCPUs (Intel Xeon).", "Our DFT code, r²SCAN+SOC single point with band energies (9 atoms, 45 k-points, with a search for the band edges over many further k-points): 7 s on 16 vCPUs (Intel Xeon).", "Together these used 7.0 vCPU-minutes."]}}